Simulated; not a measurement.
{"formula": "Ga7AlP8", "space_group": "F-43m", "property": "refractive index and optical absorption", "method": {"name": "r²SCAN by independent particles, moved to HSE06's gap, without excitons, local fields, phonons or spin–orbit coupling", "program": "dft", "known_error": "In our tests on 54 crystals with direct gaps over 1.2 eV, it missed the refractive index measured below the gap by 3% on average, while Abbe numbers were about a quarter too high, and absorption near the edge was often only half the measured."}, "notes": ["The onsets share the error of HSE06's gap. In our tests on 150 semiconductors to which it gave 1 to 4 eV, HSE06 missed the measured gap by 0.3 eV on average, and was up to about 1 eV too narrow in ionic ones.", "The remaining notes are on the crystal's structure and ground state.", "The gap in r²SCAN is typically 20 to 30% too narrow, by our tests."], "caution": "Some of these results are doubtful; see the notes after them.", "structure": {"cell": {"a": 10.912}, "sites": [["Ga", "4a", 0, 0, 0], ["Ga", "24g", 0.0001, 0.25, 0.25], ["Al", "4b", 0.5, 0.5, 0.5], ["P", "16e", 0.375, 0.375, 0.375], ["P", "16e", 0.875, 0.875, 0.875]], "relaxed_in": "r²SCAN", "starting_structure": "an ordered model of a disordered alloy, made by putting other elements into a structure from the Materials Project or the Crystallography Open Database and relaxing it with the learned potential PET-OMat"}, "values": {"refractive_index_at_long_wavelengths": 2.95, "electronic_permittivity": 8.71, "refractive_index_at_589_nm": 3.22, "abbe_number": null, "onset_of_direct_absorption_at_1_per_μm_eV": 2.76, "onset_above_band_gap_eV": 0.49, "onset_of_direct_absorption_at_10_per_μm_eV": 3.54, "direct_absorption_at_589_nm_per_μm": 0, "efficiency_of_an_ideal_solar_cell_0.5_μm_thick_by_direct_absorption_percent": 6.7}, "ground_state": {"method": "r²SCAN", "program": "dft", "energy_above_hull_meV_per_atom": 2, "magnetic_order": "none"}, "notes_on_the_results": {"notes": ["Every transition is moved up by 0.38 eV, which makes the least direct gap 2.29 eV, as in HSE06. The band gap in HSE06 is 2.26 eV, and without phonons nothing is absorbed between the two.", "The transition across r²SCAN's least direct gap, at Γ, is forbidden or nearly so: its Kane energy 2|p|²/m is under 0.01 eV. The first transition at that point whose mean Kane energy is 1 eV or more lies 0.43 eV higher.", "Direct absorption that is under 1 per μm, but can still matter in a thick piece, begins at the least direct gap of 2.29 eV.", "Up to 9 eV, the mean ε₂, smoothed, has a peak of 34 at 5.2 eV.", "The index rises by 0.2469 from 656 to 486 nm, for an Abbe number of 9.0, which doesn't count, since the crystal absorbs at or near those wavelengths.", "Sunlight (AM1.5G) offers 9.5 mA/cm² above the band gap of 2.26 eV, of which a film 500 nm thick on a mirror, with no reflection at its front, absorbs 3.8. With only the radiative loss of a perfect absorber with that gap, a film's efficiency would be 6.7%."]}, "run_times": {"this_property": ["HSE06 single point with band energies (16 atoms, 3×3×3 k-mesh, bands at 2 k-points): 21 s on 16 vCPUs (AMD EPYC).", "r²SCAN single point with independent-particle optics, 2 runs (16 atoms, 4×4×4 k-mesh): 11 s (1 k-point for the optics, 26 empty bands) and 1.8 min (63 empty bands) on 4 vCPUs (AMD EPYC).", "Together these used 14 vCPU-minutes."]}}